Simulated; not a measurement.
{"formula": "Sr2AuN", "space_group": "Cmcm", "property": "vacancy", "of": {"defect": "Au vacancy", "charge": 0}, "method": {"name": "r²SCAN supercell, relaxed in a fixed cell", "program": "dft", "known_error": "In 25 pure metals the vacancy's energy was 0.3 eV from the measured one on average and up to 1.1 eV off; no alloy or metallic compound was checked, and of magnetic compounds only two oxides, whose O vacancies were 0.3 and 0.9 eV too high."}, "notes": ["It is in a supercell of 72 atoms that repeats every 11.1 Å.", "In the compound the chemical potential of Au is at most its element's, and wherever it is lower, the vacancy costs less by as much.", "The values leave out spin–orbit coupling."], "caution": "The crystal's structure or ground state is in some doubt; see the notes after the results.", "values": {"formation_energy_with_its_atom_put_in_its_element_eV": 0.68, "the_same_with_no_atom_moved_eV": 0.81, "element_as": "fcc Au (space group Fm-3m)", "change_of_net_moment_muB": 0.0}, "structure": {"cell": {"a": 3.751, "b": 19.083, "c": 5.252}, "sites": [["Sr", "4c", 0, 0.1003, 0.25], ["Sr", "4c", 0, 0.2854, 0.25], ["Au", "4c", 0, 0.4602, 0.25], ["N", "4c", 0, 0.6921, 0.25]], "relaxed_in": "r²SCAN", "starting_structure": "a measured one from the Crystallography Open Database"}, "ground_state": {"method": "r²SCAN", "program": "dft", "energy_above_hull_meV_per_atom": 3, "magnetic_order": "none"}, "notes_on_the_results": {"notes": ["Relaxing moves the nearest atoms: 2 Au by 0.05 Å outwards; 7 Sr by 0.05 Å outwards on average.", "A learned potential (PET-OMat) gave DFT its first guess, and found no other low minimum by pushing the atoms around this vacancy.", "The remaining notes are on the crystal's structure and ground state.", "The ground state's bands, in r²SCAN, touch or overlap only slightly, and that functional can close a real gap."]}, "run_times": {"this_property": ["The learned potential PET-OMat, relaxations of a supercell with a vacancy (71 atoms, 1 defect position): 23 s on 16 vCPUs (Intel Xeon).", "r²SCAN relaxation in a fixed cell, 2 runs (8 k-points): 42 s (71 atoms, 5 steps) and 44 s (72 atoms, 4 steps) on 16 vCPUs (AMD EPYC).", "r²SCAN single point, 4 runs (71 atoms): from 30 s (8 k-points) to 71 s (8 k-points, spin-polarised) on 16 vCPUs (AMD EPYC), summing to 3.9 min.", "r²SCAN single point, 2 runs (8 atoms): 14 s (72 k-points) and 33 s (216 k-points) on 4 vCPUs (AMD EPYC).", "Together these used 94 vCPU-minutes.", "Its runs, timed or not, include those on the perfect crystal, but not any shared ones behind its element's energy."]}}